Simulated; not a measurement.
{"formula": "RuN2", "space_group": "Pnnm", "property": "electric field gradients and quadrupole couplings", "method": {"name": "r²SCAN", "program": "dft", "known_error": "In our tests on 74 crystals, 83 quadrupole couplings of various elements lay typically 10% from the measured ones, and within 25% four times in five, though small ones can be far off."}, "notes": ["The gradients are for atoms at rest. Vzz is the tensor's principal value of largest size. A coupling is the size of eQVzz/h, for the isotope's tabulated quadrupole moment Q (Stone, IAEA, INDC(NDS)-0833, 2021)."], "caution": "Some of these results are doubtful; see the notes after them.", "structure": {"cell": {"a": 4.065, "b": 4.889, "c": 2.71}, "sites": [["Ru", "2a", 0, 0, 0], ["N", "4g", 0.1218, 0.409, 0]], "relaxed_in": "r²SCAN", "starting_structure": "a calculated one from the Open Quantum Materials Database"}, "values": {"sites": {"Ru": {"Vzz_1e21_V_per_m2": 18.5, "asymmetry": 0.77, "isotope": "101Ru", "quadrupole_coupling_size_MHz": 206, "highest_NQR_line_MHz": 56.6}, "N": {"Vzz_1e21_V_per_m2": -3.92, "asymmetry": 0.9, "Vzz_axis": "at 80° to its shortest bond (to N)", "isotope": "14N", "quadrupole_coupling_size_MHz": 1.94, "highest_NQR_line_MHz": 1.89}}}, "ground_state": {"method": "r²SCAN", "program": "dft", "energy_above_hull_meV_per_atom": 270, "magnetic_order": "none"}, "notes_on_the_results": {"notes": ["By Löwdin's projections, N's p orbital along the axis of Vzz holds 1.41 electrons, and the two across it 1.22 each on average. These counts move charge from anions to cations, so they compare only between sites with like neighbours, and to about 0.03 electron. So small an imbalance says little about the gradient.", "At Ru, a coarser mesh of k-points may change the gradient by up to a quarter, or by 0.04 × 10²¹ V/m² where it is small.", "Where the asymmetry is near 1, Vzz's sign and axis say little."]}, "run_times": {"this_property": ["r²SCAN single point with electric field gradients (6 atoms, 7,056 k-points): 6 s on 16 vCPUs (AMD EPYC).", "r²SCAN single point with electric field gradients (6 atoms, 3,366 k-points): 10 s on 4 vCPUs (AMD EPYC).", "r²SCAN single point (6 atoms, 1,512 k-points): 6 s on 4 vCPUs (AMD EPYC).", "Together these used 2.7 vCPU-minutes."]}}